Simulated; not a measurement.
{"formula": "Sc3CoNi", "space_group": "Pmmn", "property": "a calculation that gave no result", "of": {"calculation": "the spins' linear response", "settings": {"transition": "Néel", "functional": "r2SCAN"}}, "method": {"name": "the spins' linear response, for the crystal as relaxed in r²SCAN", "program": "dft"}, "notes": ["The remaining notes are on the crystal's structure and ground state.", "r²SCAN puts the magnetic metals Cr, Fe and Co too low in energy beside many of their compounds, so one that has been made can seem unstable, most of all where that element is among its competing phases.", "r²SCAN can give a metal moments that are too large, or that the real one lacks, and can choose the wrong order."], "caution": "The crystal's structure or ground state is in some doubt; see the notes after the results.", "structure": {"origin_choice": 2, "cell": {"a": 4.19, "b": 7.733, "c": 5.455}, "sites": [["Sc", "2a", 0.25, 0.25, 0.2534], ["Sc", "4e", 0.25, 0.0459, 0.7447], ["Co", "2b", 0.25, 0.75, 0.4562], ["Ni", "2b", 0.25, 0.75, 0.0327]], "relaxed_in": "r²SCAN", "starting_structure": "a calculated one from the Alexandria database"}, "ground_state": {"method": "r²SCAN", "program": "dft", "energy_above_hull_meV_per_atom": 92, "magnetic_order": "antiferromagnetic"}, "notes_on_the_results": {"notes": ["The calculation in r²SCAN gave no ordering temperature. The response couldn't be completed, as happens where a moment dies on the finer mesh or the state is unstable, so there are no values.", "The remaining notes are on the crystal's structure and ground state.", "In its magnetic order, a distortion strains the crystal by up to 0.6% and shifts atoms by up to 0.01 Å, which is averaged out in the structure that is given."]}, "run_times": {"this_calculation": ["r²SCAN single point (20 atoms, 40 k-points, spin-polarised, light settings): 13 s on 16 vCPUs (AMD EPYC).", "r²SCAN single point with exchange couplings, stopped by an error (20 atoms, 288 k-points, spin-polarised): 2.9 min on 32 vCPUs (AMD EPYC).", "Together these used 97 vCPU-minutes."]}}